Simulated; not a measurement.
{"formula": "Cs2CuCl4", "space_group": "Pnma", "property": "relaxed structure and ground state", "method": {"name": "SCAN", "program": "VASP 6.6.1", "in_general": "The crystal is relaxed with density functional theory in VASP, a plane-wave PAW code, using SCAN, a meta-GGA functional, with spin. DFT starts from a learned potential's guess (PET-MAD or PET-OMat) where that lies near the starting structure, and from the starting structure too where the guess goes far. A few collinear magnetic orders are tried wherever a moment survives, and the relaxation keeps the starting symmetry unless such an order lowers it. All this is at 0 K, for perfectly ordered crystals, without zero-point energy, spin–orbit coupling, a Hubbard U or long-range dispersion forces. VASP gives the energies, forces and stresses, and our own optimiser moves the atoms and the cell, with the stress corrected for the finite cutoff."}, "caution": "Some of these results are doubtful; see the notes after them.", "structure": {"cell": {"a": 9.773, "b": 7.571, "c": 12.321}, "sites": [["Cs", "4c", 0.0083, 0.25, 0.1718], ["Cs", "4c", 0.1328, 0.25, 0.6035], ["Cu", "4c", 0.2316, 0.25, 0.9182], ["Cl", "4c", 0.0068, 0.25, 0.8785], ["Cl", "4c", 0.3469, 0.25, 0.0757], ["Cl", "8d", 0.2073, 0.0143, 0.3572]], "relaxed_in": "SCAN", "starting_structure": "a measured one from the Crystallography Open Database", "before_relaxation": {"space_group": "Pnma", "cell": {"a": 9.76, "b": 7.609, "c": 12.397}, "sites": [["Cs", "4c", 0.0056, 0.25, 0.1748], ["Cs", "4c", 0.134, 0.25, 0.6032], ["Cu", "4c", 0.2305, 0.25, 0.9181], ["Cl", "4c", 0.0054, 0.25, 0.8812], ["Cl", "4c", 0.343, 0.25, 0.0751], ["Cl", "8d", 0.2063, 0.0112, 0.3556]]}}, "values": {"volume_Å3_per_atom": 32.56, "density_g_per_cm3": 3.43, "formation_energy_eV_per_atom": -1.68, "band_gap_eV": 1.1, "least_direct_gap_eV": 1.11, "magnetic_order": "antiferromagnetic", "net_spin_moment_μB_per_formula_unit": 0.0, "largest_atomic_spin_moment_μB": 0.61}, "measured": ["Measured at an unlisted temperature: a = 9.760 Å, b = 7.609 Å and c = 12.397 Å (McGinnety, Journal of the American Chemical Society 94, 8406, 1972; COD 4124510). The relaxed volume is 1.0% smaller. In the measured cell, the relaxed fractional coordinates put every atom within 0.05 Å of its measured place."], "notes_on_the_results": {"notes": ["Relaxed Cs₂CuCl₄: space group Pnma, 28 atoms in the primitive cell, 32.56 Å³ per atom, 3.43 g/cm³", "Neighbours: Cs1 has 9 Cl at 3.46 to 3.84 Å and 1 Cu at 3.81 Å. Cs2 has 11 Cl at 3.56 to 4.03 Å and 2 Cu at 3.93 and 4.00 Å. Cu has 4 Cl (2 at 2.22, 1 at 2.24 and 1 at 2.25 Å) [CuCl₄, with angles of 99, 101, 129 and 133°]. Cl1 has 1 Cu at 2.25 Å and 5 Cs (2 at 3.61, 1 at 3.66 and 2 at 3.84 Å). Cl2 has 1 Cu at 2.24 Å and 5 Cs at 3.49 to 3.81 Å. Cl3 has 1 Cu at 2.22 Å and 5 Cs at 3.46 to 4.03 Å.", "DFT ends in this structure both from the starting structure and from a learned potential's guess.", "Formation energy: −1.680 eV per atom, from bcc Cs (space group Im-3m), fcc Cu (space group Fm-3m) and Cl₂ molecules.", "Magnetism: undecided, since the lowest states are too close to rank with confidence. One has a net moment of 1.0 μB per formula unit, and the results here are for another, which is antiferromagnetic, with no net moment. Spins are parallel out to 6.24 Å, and opposed in all of the Cu–Cu pairs at 6.41 Å and in none at 6.78 Å. The spins form alternating (110) layers, 3.0 Å apart. The moments within atomic spheres, whose radii are about 0.4 of each atom's shortest bond and so grow with it, are Cu ±0.61, Cl1 ±0.06, Cl2 ±0.07, Cl3 ±0.07 μB. With these spins parallel, the net moment is 1.00 μB per formula unit, which counts the spin outside the spheres too.", "This is the lowest state found from ten collinear starts. On the structure relaxed from parallel spins, rougher runs with fewer k-points give the states these energies in meV per Cu, by the share of Cu–Cu pairs that are opposed: half at 6.24 Å and half at 6.41 Å, −2.2; all at 6.24 Å and half at 6.41 Å, −1.3; none at 6.24 Å and half at 6.41 Å, −1.2; half at 6.24 Å and all at 6.41 Å, −0.9; this order (none at 6.24 Å and all at 6.41 Å), −0.3; parallel, 0. With the full k-points, and relaxed only where that promised a gain, this state lies 0.3 meV per Cu below parallel spins. Relaxing this order promised next to no gain, so its structure is the one to which the parallel start relaxed. The order that is lowest in the list has no final run to set against this one, so the pattern of the opposed spins is in doubt. The gap depends on the order: in SCAN and on the same k-points, the other state, with a net moment of 1.0 μB per formula unit, has a gap that is 0.09 eV narrower. The list leaves out further states, from −0.9 up.", "Band gap (SCAN): 1.10 eV, indirect, from Γ to the zone-boundary point k = (0.5, 0, 0.5). The least direct gap is 1.11 eV, at the zone-boundary point k = (0.5, 0, 0.5). Here k is in the reciprocal axes of the conventional cell."], "on_the_method": {"caveats": ["Relaxing this order promised next to no gain, so its structure is the one to which the parallel start relaxed. The order that is lowest in the list has no final run to set against this one, so the pattern of the opposed spins is in doubt."]}}, "run_times": {"this_calculation": ["The learned potential PET-MAD, first guess at the structure, which DFT may not use (28 atoms): 10 s on 4 vCPUs (AMD EPYC).", "VASP, SCAN single point, 15 runs (spin-polarised): from 6.6 min (28 atoms, 8 k-points, light settings) to 47 min (56 atoms, 4 k-points, light settings) on 16 vCPUs, summing to 4.5 h.", "VASP, SCAN single point (28 atoms, 8 k-points, light settings): 10 min on 4 vCPUs (AMD EPYC).", "The learned potential PET-OMat, finite-difference Hessian to precondition DFT's relaxation, 2 runs (28 atoms): 9 to 10 s each on 4 vCPUs (AMD EPYC).", "VASP, SCAN relaxation, 2 runs (28 atoms, spin-polarised): 25 min (8 k-points, 3 steps) and 91 min (12 k-points, 7 steps) on 32 vCPUs (AMD EPYC).", "VASP, SCAN single point, out of memory, 2 runs (56 atoms, 16 k-points, spin-polarised): 48 to 51 min each on 32 vCPUs (AMD EPYC).", "VASP, check of an input that wasn't run, unfinished: 2 s on 32 vCPUs (AMD EPYC).", "VASP, SCAN single point with band energies (28 atoms, 32 k-points, bands at 90 k-points, spin-polarised): 71 min on 32 vCPUs (AMD EPYC).", "Together these used 226 vCPU-hours."]}}